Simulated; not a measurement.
{"formula": "Ca2CrRuO6", "space_group": "C2/m", "property": "electric field gradients and quadrupole couplings", "method": {"name": "r²SCAN+U (U = 1 eV on Cr)", "program": "dft", "known_error": "In our tests on 74 crystals, none a known magnet or with a U, 83 quadrupole couplings lay typically 10% from the measured ones, but small ones can be far off, and in four salts with nearly degenerate d orbitals Fe's Mössbauer splittings were mostly 1.6 to 3 times too large."}, "notes": ["The gradients are for atoms at rest. Vzz is the tensor's principal value of largest size. A coupling is the size of eQVzz/h, for the isotope's tabulated quadrupole moment Q (Stone, IAEA, INDC(NDS)-0833, 2021). A site's number counts its element's sites in the structure's order.", "The gradients are those of the magnetic state, whose order, uneven filling of the orbitals or slight distortion can give a site a gradient or an asymmetry that the structure's symmetry forbids. Where it makes a site's atoms differ, the largest is given. An NQR line leaves out the hyperfine field of that order, which would split it.", "The remaining notes are on the crystal's structure and ground state.", "r²SCAN+U can choose the wrong magnetic order, or give one to a crystal that really has none."], "caution": "Some of these results are doubtful; see the notes after them.", "values": {"sites": {"Ca": {"Vzz_1e21_V_per_m2": -2.5, "asymmetry": 0.45, "isotope": "43Ca", "quadrupole_coupling_size_MHz": 2.46, "highest_NQR_line_MHz": 0.517}, "Cr": {"Vzz_1e21_V_per_m2": 0.3, "asymmetry": 0.89, "isotope": "53Cr", "quadrupole_coupling_size_MHz": 1.09, "highest_NQR_line_MHz": 0.615}, "Ru": {"Vzz_1e21_V_per_m2": -0.44, "asymmetry": 0.24, "isotope": "101Ru", "quadrupole_coupling_size_MHz": 4.93, "highest_NQR_line_MHz": 1.46}, "O1": {"Vzz_1e21_V_per_m2": 7.92, "asymmetry": 0.17, "Vzz_axis": "towards a neighbouring Ru", "isotope": "17O", "quadrupole_coupling_size_MHz": 4.9, "highest_NQR_line_MHz": 1.46}, "O2": {"Vzz_1e21_V_per_m2": 8.11, "asymmetry": 0.01, "Vzz_axis": "towards a neighbouring Ru", "isotope": "17O", "quadrupole_coupling_size_MHz": 5.02, "highest_NQR_line_MHz": 1.51}}}, "structure": {"cell": {"a": 9.318, "b": 5.39, "c": 5.431, "beta": 125.6}, "sites": [["Ca", "4i", 0.2502, 0, 0.7369], ["Cr", "2a", 0, 0, 0], ["Ru", "2d", 0, 0.5, 0.5], ["O", "4i", 0.2512, 0, 0.1624], ["O", "8j", 0.0488, 0.2502, 0.2996]], "relaxed_in": "r²SCAN+U (U = 1 eV on Cr)", "starting_structure": "a calculated one from the Alexandria database"}, "ground_state": {"method": "r²SCAN+U", "program": "dft", "energy_above_hull_meV_per_atom": 17, "magnetic_order": "ferrimagnetic"}, "notes_on_the_results": {"notes": ["By Löwdin's projections, O1's p orbital along the axis of Vzz holds 1.53 electrons, and the two across it 1.72 each on average; O2's p orbital along the axis of Vzz holds 1.53 electrons, and the two across it 1.73 each on average. These counts move charge from anions to cations, so they compare only between sites with like neighbours, and to about 0.03 electron. In our tests an imbalance of under 0.2 electron followed the gradient poorly.", "Where the asymmetry is near 1, Vzz's sign and axis say little.", "The remaining notes are on the crystal's structure and ground state.", "The crystal lies 17 meV per atom above another structure of this formula, one built by analogy with a form of Ca₂FeRuO₆, in space group P2_1/c.", "The crystal has moments on Ru, which has no U, and in our tests on such compounds the gap in r²SCAN+U was typically a third of HSE06's.", "The ground state leaves out spin–orbit coupling, which is strong on Ru, and can change or remove the moments, and with them the order and any gap."]}, "run_times": {"this_property": ["r²SCAN+U single point with electric field gradients (10 atoms, 7×7×7 k-mesh, spin-polarised): 30 s on 16 vCPUs (Intel Xeon).", "r²SCAN+U single point (10 atoms, 7×7×7 k-mesh, spin-polarised): 29 s on 16 vCPUs (Intel Xeon).", "Together these used 16 vCPU-minutes."]}}